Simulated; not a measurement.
{"formula": "ScCo3Ga2", "space_group": "P6/mmm", "property": "relaxed structure and formation energy", "method": {"name": "r²SCAN", "program": "dft", "known_error": "On magnetic metals in our tests, it missed measured formation enthalpies by 0.08 eV per atom and volumes by 2% on average. Its competing phases and elements may have used any of our builds. Put on one zero, their energies agreed within 0.13 meV per atom in nine of ten, but about one magnetic run in fifty ended in another state."}, "notes": ["A learned potential took the relaxation's first steps, and DFT finished it. No distortion of lower symmetry was looked for, except any that an order of spins or orbitals brings, so the crystal may be unstable against one.", "The hull is built from a list of measured and predicted phases of these elements, in the same method. Most of those were relaxed by a learned potential and then loosely by DFT, which in a few left the potential's cell as it was.", "In our tests the cohesive energies of 22 transition metals missed by 0.4 eV per atom on average, and a compound carries its elements' errors in proportion.", "The states at the Fermi level are averaged over about 0.1 eV.", "A label such as Sc1 counts that element's sites, in the structure's order.", "The formation energy is relative to hcp Sc (ferromagnetic in r²SCAN, unlike the real metal; the moments lower that metal by about 40 meV per Sc atom), ferromagnetic fcc Co (lower in r²SCAN than its usual form) and α-Ga.", "Our list of phases has no other structure of this formula, so none was compared.", "r²SCAN puts the magnetic metals Cr, Fe and Co too low in energy beside many of their compounds, so one that has been made can seem unstable, most of all where that element is among its competing phases. In our tests, the formation energies of CoSb, Co₂P, Zr₂Co, HfCo₂, FeGe, FeSi and Cr₃Si lay about 0.1 to 0.2 eV per atom above measured ones, but those of Pt's alloys with Cr or Fe (CrPt₃, FePt, FePt₃ and Fe₃Pt) lay about as far below.", "r²SCAN can give a metal moments that are too large, or that the real one lacks, and can choose the wrong order."], "structure": {"cell": {"a": 8.562, "c": 3.976}, "sites": [["Sc", "1a", 0, 0, 0], ["Sc", "2d", "1/3", "2/3", 0.5], ["Co", "3f", 0.5, 0, 0], ["Co", "6l", 0.1837, 0.3674, 0], ["Ga", "6k", 0.3118, 0, 0.5]], "relaxed_in": "r²SCAN", "before_relaxation": {"source": "a guess, made by putting other elements into another crystal's structure, and relaxing or resizing it with learned potentials", "space_group": "P6/mmm", "cell": {"a": 8.564, "c": 3.929}, "sites": [["Sc", "1a", 0, 0, 0], ["Sc", "2d", "1/3", "2/3", 0.5], ["Co", "3f", 0.5, 0, 0], ["Co", "6l", 0.1847, 0.3694, 0], ["Ga", "6k", 0.3109, 0, 0.5]]}}, "values": {"formation_energy_eV_per_atom": -0.288, "energy_above_hull_meV_per_atom": 62, "cohesive_energy_eV_per_atom": 4.27, "band_gap_eV": 0.0, "states_at_fermi_level_per_eV_per_atom": 0.6, "unenhanced_sommerfeld_coefficient_mJ_per_K2_per_mol_of_atoms": 1.41, "density_g_per_cm3": 7.13, "volume_Å3_per_atom": 14.02, "magnetic_order": "antiferromagnetic", "kind_of_order_is_decided_in_this_method": true, "net_moment_μB_per_formula_unit": 0.0, "dimensions_of_bonding": 3, "is_polar": false, "nearest_neighbours_Å": {"Co–Co": 2.36, "Co–Ga": 2.43, "Sc–Co": 2.72, "Sc–Ga": 2.95}, "neighbours": {"Sc1": "6 Co at 2.72 Å and 12 Ga at 3.33 Å", "Sc2": "6 Ga at 2.95 Å and 12 Co (6 at 2.98 and 6 at 3.17 Å)", "Co1": "4 Co at 2.36 Å, 4 Ga at 2.56 Å and 4 Sc at 3.17 Å", "Co2": "4 Co (2 at 2.36 and 2 at 2.72 Å), 4 Ga at 2.43 Å and 3 Sc (1 at 2.72 and 2 at 2.98 Å)", "Ga": "6 Co (4 at 2.43 and 2 at 2.56 Å), 2 Ga at 2.67 Å and 4 Sc (2 at 2.95 and 2 at 3.33 Å) [1 more Ga at 3.22 Å]"}, "shortest_distances_of_other_pairs_Å": {"Sc–Sc": 3.98}, "lowest_mixture_of_other_formulas": [{"formula": "Sc3CoGa5", "space_group": "P-62m", "share_of_atoms": 0.462, "formation_energy_eV_per_atom": -0.651, "structure_is_by_analogy": true}, {"formula": "Co", "share_of_atoms": 0.372}, {"formula": "ScCo6Ga6", "space_group": "Immm", "share_of_atoms": 0.167, "formation_energy_eV_per_atom": -0.296, "structure_is_by_analogy": true}], "energy_above_that_mixture_meV_per_atom": 62}, "notes_on_the_results": {"notes": ["The relaxed crystal is itself among the listed phases, one built by analogy with a form of YCo₃Ga₂."]}, "run_times": {"relaxation_and_ground_state": ["The learned potential PET-OMat, first guess at the structure, which DFT may not use (18 atoms): 13 s on 4 vCPUs (AMD EPYC).", "r²SCAN single point, 6 runs (18 atoms): from 22 s (54 k-points, spin-polarised) to 1.9 min (144 k-points, spin-polarised, light settings) on 4 vCPUs (Intel Xeon), summing to 6.2 min.", "r²SCAN single point, 41 runs (spin-polarised): from 14 s to 2.2 min (both of those: 18 atoms, 144 k-points, light settings) on 16 vCPUs, summing to 34 min.", "r²SCAN relaxation, 6 runs (spin-polarised): from 37 s (18 atoms, 468 k-points, 4 steps) to 3.1 min (36 atoms, 252 k-points, 5 steps) on 16 vCPUs (Intel Xeon), summing to 8.7 min.", "r²SCAN single point with band energies (36 atoms, 252 k-points, bands at 68 k-points, spin-polarised): 1.9 min on 16 vCPUs (Intel Xeon).", "Together these used 12 vCPU-hours."]}}